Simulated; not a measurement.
{"molecule": "HfF(NH3)", "what": "How amminefluorohafnium ionises, takes up an electron and breaks into ions, in the gas", "formula": "H3FHfN", "ligands": {"NH3": "ammine"}, "about": "Each species is calculated as one molecule in vacuum, in its lowest form found. Molecules are chosen to fill series, and some have never been made.", "series": ["The ions of MF(NH3), in the gas", "The ions of HfFₙ(NH3), in the gas", "Ions by the loss of F from MF(NH3), in the gas", "Ions by the loss of F from HfFₙ(NH3), in the gas", "Ions by the loss of NH3 from MF(NH3), in the gas", "Ions by the loss of NH3 from HfFₙ(NH3), in the gas"], "method": {"program": "PySCF 2.15.1, with density fitting. Our own code converges most of its orbitals, by direct minimisation, moves the atoms, and does some of its sums in a faster order.", "structures": "Relaxed in ωB97X-D3(BJ) and def2-TZVP (def2-SVP on C and H past 12 atoms), with core potentials beyond Kr, and with diffuse s and p functions for an anion. Differences of its forces gave the harmonic vibrations. Hirshfeld's charges and spins rest on spherical, spin-restricted Hartree–Fock atoms in their ground configurations, with fractional fillings.", "search": "A neutral's shapes, conformers and spins were searched with the learned potential OrbMol-v2, and then with DFT. Each ion was relaxed in its likely spins, first in def2-SVP, from the neutral's structure, from forms that the potential proposed and, with up to 8 atoms, from stretched and bent ones. It's the lowest form that any start reached, even if its bonds changed. Other isomers weren't searched for, and may lie lower.", "energies": "Differences of single points on those structures, with all electrons and scalar relativity (X2C), in x2c-TZVPPall with diffuse s, p and d functions (on H, x2c-TZVPall with a diffuse s). Each electronic state is the lowest found in ωB97X-D3(BJ), and the other methods start from it. Open shells are unrestricted, and so is a singlet where that was found to lower it. The main method is ωB97M-V, whose VV10 term is added after convergence, and B2GP-PLYP is a double hybrid. Each species has the spin that is lowest in ωB97M-V, unless all three other functionals put another lower. PBE0, and r²SCAN more so, tend to spread a hole or an extra electron too widely, which makes such ions too stable. An anion counts only if it holds its electron, in ωB97M-V and at its own structure, since the energy of one that doesn't depends on the basis.", "CCSD(T)": "On BHandHLYP's determinant of the same state, in x2c-QZVPPall with diffuse s to f functions (on H, x2c-TZVPPall with diffuse s and p). The empty orbitals are cut to the natural ones with fillings over about 10⁻⁴, and MP2 adds the rest. The valence is correlated, with the outer core of groups 1 to 12 and the filled d shell of groups 13 and 14. It isn't extrapolated to a complete basis.", "shared_terms": "Every method's value includes the same spin–orbit shift, from two-component X2C with Boettger's screening, in a split-valence basis, with 30% exact and 70% non-collinear Slater exchange, whose spin part is scaled where a transition metal's spin would otherwise change. In tests that scaling itself lowered a state by up to 0.14 eV (2% of an ionisation energy), and which states had it isn't recorded. The shift can also miss much of a degenerate level's lowering, which matters most in small radicals of heavy metals. Adiabatic values and thresholds are for 0 K, with the same unscaled zero-point energies. Vertical ones have none. An affinity is positive where the anion lies below the neutral.", "neutrals_whose_search_was_refined_in_PBE0-D3(BJ)_in_dft": ["HfF", "NH3"]}, "checks_against_measurements": ["On 24 measured vertical ionisation energies of transition metals' compounds (d⁰ and d¹⁰ halides and oxides, metallocenes and two carbonyls), ωB97M-V is off by a mean of 0.22 eV (2.3%), which passes the limit of 5% that was set beforehand, as do its trends. It had no case like this one, so this counts as unchecked.", "On 23 measured adiabatic ionisation energies of transition metals' compounds (small oxides, carbonyls, Cp compounds and three monofluorides), ωB97M-V is off by a mean of 0.22 eV (2.9%), which passes the limit of 5% that was set beforehand, as do its trends. It had no case like this one, so this counts as unchecked.", "On 36 measured adiabatic electron affinities of transition metals' compounds (mostly oxides and carbonyls, with only two halides), ωB97M-V is off by a mean of 0.20 eV (9.8%), which passes the limit of 12% that was set beforehand, as do its trends. It had no case like this one, so this counts as unchecked.", "On 14 measured vertical detachment energies (two thirds of them of metal halides' closed-shell anions), ωB97M-V is off by a mean of 0.13 eV (2.7%), but that is too few to judge. It gave no value for 1 more. Its mean signed error is -2.0%, and its largest is 0.22 eV. Its differences between related molecules are 17% off, and 5 of the 5 that are clearly not zero have the right sign. The other methods' mean errors are PBE0-D3(BJ) 11.1% on 14, r²SCAN-D4 15.0% on 14, B2GP-PLYP-D3(BJ) 5.4% on 14, CCSD(T) 1.2% on 14.", "On 16 measured thresholds of dissociative ionisation (of halomethanes, three hydrides and three carbonyls), ωB97M-V is off by a mean of 0.25 eV (2.1%), which passes the limit of 3% that was set beforehand, as do its trends. It had no case like this one, so this counts as unchecked.", "Vertical affinities and the other thresholds have no check of their own."], "check_of_the_search": "120 of these molecules, of up to 25 atoms, were drawn at random and calculated again from other starts, with twice the search. Of 63 main-group ones, 59 kept their ionisation energies and adiabatic affinity within 0.05 eV (about 0.5% of an ionisation energy), and in 1 a value changed by over 0.2 eV or only one search found the ion. Of 57 with a transition metal, 54 kept their ionisation energies and adiabatic affinity within 0.05 eV (about 0.5% of an ionisation energy), and in none a value changed by over 0.2 eV or only one search found the ion.", "check_in_a_second_code": "Psi4 1.11 repeated ωB97M-V's single points for 56 small molecules drawn at random, from its own first guess and with no search for the electronic state. Of 99 adiabatic ionisation energies and affinities, 88 agree within 0.02 eV (about 0.2% of an ionisation energy, or 1% of an affinity), and 9 differ by over 0.1 eV. In 8 of those Psi4's total energies are the higher, as they would be if it stopped in a higher state. The median difference is 0.3 meV. ", "doubts": ["Some of these results are doubtful; see the notes after them."], "ionisation": {"vertical_ionisation_energy": {"eV": {"ωB97M-V": 5.88, "PBE0-D3(BJ)": 5.92, "r²SCAN-D4": 5.85, "B2GP-PLYP-D3(BJ)": 5.95, "CCSD(T)": 5.98}, "agreement": "They agree on its sign, and span 0.13 eV (2% of ωB97M-V's).", "of_which_eV": {"spin–orbit": 0.04}}, "adiabatic_ionisation_energy": {"eV": {"ωB97M-V": 5.86, "PBE0-D3(BJ)": 5.87, "r²SCAN-D4": 5.8, "B2GP-PLYP-D3(BJ)": 5.94, "CCSD(T)": 5.98}, "agreement": "They agree on its sign, and span 0.18 eV (3% of ωB97M-V's).", "of_which_eV": {"zero-point": 0.04, "spin–orbit": 0.09}}, "the_ion's_relaxation_from_the_neutral's_structure_in_ωB97M-V_eV": -0.1, "the_orbital_that_is_emptied_in_ωB97M-V": {"percent_on": {"Hf 5d": 85, "Hf 6s": 7, "beyond the free atoms' filled and partly filled shells": 8}, "rms_radius_Å": 1.5, "note": "One of the two states is a broken-symmetry singlet, which can make this orbital too local.", "without_that_electron_it_is_a": "singlet"}}, "attachment": {"vertical_electron_affinity": {"eV": {"ωB97M-V": -0.03, "PBE0-D3(BJ)": 0.17, "r²SCAN-D4": 0.18, "B2GP-PLYP-D3(BJ)": 0.07, "CCSD(T)": 0.13}, "agreement": "They leave its sign open, as one is within 0.05 eV of zero, and span 0.21 eV.", "of_which_eV": {"spin–orbit": -0.07}}, "anion's_vertical_detachment_energy": {"eV": {"ωB97M-V": 0.02, "PBE0-D3(BJ)": 0.22, "CCSD(T)": 0.18}, "of_which_eV": {"spin–orbit": -0.07}}, "the_extra_electron's_orbital_in_the_relaxed_anion_in_ωB97M-V": {"percent_on": {"H 1s": 13, "N 2s": 6, "Hf 5d": 5, "beyond the free atoms' filled and partly filled shells": 77}, "rms_radius_Å": 4.0, "without_that_electron_it_is_a": "doublet"}}, "breaking": {"a_threshold_is": "The least energy that an electron has to bring, for two parts at rest in their lowest forms. An ion can appear later than that, since no barrier or rate of breaking is calculated, and attachment happens only at the molecule's resonances, which aren't calculated either. A negative threshold means that the step gives out energy. To break a bond into neutrals or an ion pair, an electron usually has to excite the molecule first, which can take several eV more than the energy given. Only the breaks that are listed were calculated, and another, such as one within a ligand or the loss of H2 or HX, may need less.", "breaks": [{"parts": [{"species": "Hf(NH3)", "name": "amminehafnium", "spins": {"Hf(NH3)": "triplet", "Hf(NH3)⁺": "doublet"}, "in_ωB97M-V_eV": {"adiabatic ionisation energy": 5.19}, "notes": ["The lowest form found of Hf(NH3)⁻ doesn't hold its electron in ωB97M-V."]}, {"species": "F", "name": "fluorine atom", "spins": {"F": "doublet", "F⁺": "triplet", "F⁻": "singlet"}, "in_ωB97M-V_eV": {"adiabatic ionisation energy": 17.43, "adiabatic electron affinity": 3.34}}], "thresholds": [{"bond dissociation energy at 0 K": "HfF(NH3) → Hf(NH3) + F", "eV": {"ωB97M-V": 7.2, "PBE0-D3(BJ)": 7.03, "r²SCAN-D4": 7.18, "B2GP-PLYP-D3(BJ)": 7.23, "CCSD(T)": 7.22}, "agreement": "They agree on its sign, and span 0.20 eV (3% of ωB97M-V's).", "of_which_eV": {"zero-point": -0.04, "spin–orbit": -0.02}}, {"dissociative ionisation": "e⁻ + HfF(NH3) → Hf(NH3)⁺ + F + 2 e⁻", "eV": {"ωB97M-V": 12.39, "PBE0-D3(BJ)": 12.34, "r²SCAN-D4": 12.45, "B2GP-PLYP-D3(BJ)": 12.51, "CCSD(T)": 12.52}, "agreement": "They agree on its sign, and span 0.18 eV (1% of ωB97M-V's).", "of_which_eV": {"zero-point": -0.02, "spin–orbit": -0.03}}, {"dissociative ionisation": "e⁻ + HfF(NH3) → Hf(NH3) + F⁺ + 2 e⁻", "eV": {"ωB97M-V": 24.63, "PBE0-D3(BJ)": 24.47, "r²SCAN-D4": 24.7, "B2GP-PLYP-D3(BJ)": 24.6, "CCSD(T)": 24.55}, "agreement": "They agree on its sign, and span 0.23 eV (1% of ωB97M-V's).", "of_which_eV": {"zero-point": -0.04, "spin–orbit": -0.02}}, {"dissociative attachment": "e⁻ + HfF(NH3) → Hf(NH3) + F⁻", "eV": {"ωB97M-V": 3.86, "PBE0-D3(BJ)": 3.81, "r²SCAN-D4": 3.89}, "of_which_eV": {"zero-point": -0.04, "spin–orbit": -0.02}}, {"ion pair": "e⁻ + HfF(NH3) → Hf(NH3)⁺ + F⁻ + e⁻", "eV": {"ωB97M-V": 9.05, "PBE0-D3(BJ)": 9.12, "r²SCAN-D4": 9.17, "B2GP-PLYP-D3(BJ)": 9.15, "CCSD(T)": 9.18}, "agreement": "They agree on its sign, and span 0.13 eV (1% of ωB97M-V's).", "of_which_eV": {"zero-point": -0.02, "spin–orbit": -0.03}}]}, {"parts": [{"species": "HfF", "name": "hafnium monofluoride", "spins": {"HfF": "doublet", "HfF⁺": "singlet", "HfF⁻": "triplet"}, "in_ωB97M-V_eV": {"adiabatic ionisation energy": 7.15, "adiabatic electron affinity": -0.01}}, {"species": "NH3", "name": "ammonia", "spins": {"NH3": "singlet", "NH3⁺": "doublet"}, "in_ωB97M-V_eV": {"adiabatic ionisation energy": 10.12}, "notes": ["No form of NH3⁻ was found that holds its electron and lies less than 1 eV above NH3, in ωB97X-D3(BJ) and without zero-point energy."]}], "thresholds": [{"bond dissociation energy at 0 K": "HfF(NH3) → HfF + NH3", "eV": {"ωB97M-V": 0.85, "PBE0-D3(BJ)": 0.95, "r²SCAN-D4": 0.99, "B2GP-PLYP-D3(BJ)": 0.96, "CCSD(T)": 0.86}, "agreement": "They agree on its sign, and span 0.14 eV (16% of ωB97M-V's).", "of_which_eV": {"zero-point": -0.06, "spin–orbit": -0.03}}, {"dissociative ionisation": "e⁻ + HfF(NH3) → HfF⁺ + NH3 + 2 e⁻", "eV": {"ωB97M-V": 8.0, "PBE0-D3(BJ)": 8.07, "r²SCAN-D4": 8.01, "B2GP-PLYP-D3(BJ)": 8.11, "CCSD(T)": 8.07}, "agreement": "They agree on its sign, and span 0.11 eV (1% of ωB97M-V's).", "of_which_eV": {"zero-point": -0.05, "spin–orbit": 0.02}}, {"dissociative ionisation": "e⁻ + HfF(NH3) → HfF + NH3⁺ + 2 e⁻", "eV": {"ωB97M-V": 10.97, "PBE0-D3(BJ)": 10.97, "r²SCAN-D4": 10.92, "B2GP-PLYP-D3(BJ)": 11.01, "CCSD(T)": 10.99}, "agreement": "They agree on its sign, and span 0.09 eV (1% of ωB97M-V's).", "of_which_eV": {"zero-point": -0.11, "spin–orbit": -0.03}}, {"dissociative attachment": "e⁻ + HfF(NH3) → HfF⁻ + NH3", "eV": {"ωB97M-V": 0.86, "PBE0-D3(BJ)": 0.73, "r²SCAN-D4": 0.7, "B2GP-PLYP-D3(BJ)": 0.92, "CCSD(T)": 0.74}, "of_which_eV": {"zero-point": -0.07, "spin–orbit": 0.06}}, {"ion pair": "e⁻ + HfF(NH3) → HfF⁻ + NH3⁺ + e⁻", "eV": {"ωB97M-V": 10.98, "PBE0-D3(BJ)": 10.75, "r²SCAN-D4": 10.63, "B2GP-PLYP-D3(BJ)": 10.97, "CCSD(T)": 10.88}, "agreement": "They agree on its sign, and span 0.35 eV (3% of ωB97M-V's).", "of_which_eV": {"zero-point": -0.11, "spin–orbit": 0.06}}]}], "notes": ["In ωB97M-V the lowest dissociative ionisation here is e⁻ + HfF(NH3) → HfF⁺ + NH3 + 2 e⁻, at 8.00 eV. It's the lowest in the other methods too.", "In ωB97M-V the lowest dissociative attachment here is e⁻ + HfF(NH3) → HfF⁻ + NH3, at 0.86 eV. It's the lowest in the other methods too."]}, "structures": [{"species": "HfF(NH3)", "spin": "doublet", "⟨S²⟩_in_ωB97M-V": 0.76, "spins_relaxed": ["doublet", "quartet"], "starts_relaxed": {"by the learned potential": 82, "by DFT": 10}, "in_ωB97X-D3(BJ)": {"parts": [{"part": "Hf", "count": 1, "Hirshfeld_charge_e": 0.07, "Hirshfeld_spin": 1.0}, {"part": "F", "count": 1, "distances_Å": {"Hf–F": 1.912}, "Hirshfeld_charge_e": -0.3, "Hirshfeld_spin": 0.0}, {"part": "NH3", "count": 1, "distances_Å": {"Hf–N": 2.362}, "Hirshfeld_charge_e": 0.24, "Hirshfeld_spin": 0.0}], "angles_degrees": {"F–Hf–N": [175]}, "zero_point_energy_eV": 1.041, "harmonic_wavenumbers_cm⁻¹": "28 64 315 393 400 621 1189 1624 1634 3422 3542 3553", "atoms_Å": "Hf 0.000 0.000 0.000; F -0.744 -0.786 1.577; N 0.791 0.859 -2.053; H 0.291 0.440 -2.836; H 1.786 0.662 -2.166; H 0.660 1.870 -2.092"}}, {"species": "HfF(NH3)⁺", "spin": "singlet", "⟨S²⟩_in_ωB97M-V": 0.32, "spins_relaxed": ["singlet", "triplet"], "electronic_energies_of_other_low_spins_over_this_one_eV": {"triplet": {"ωB97M-V": 0.39, "PBE0-D3(BJ)": 0.15, "r²SCAN-D4": 0.11, "B2GP-PLYP-D3(BJ)": 0.24}}, "starts_relaxed": {"by the learned potential": 36, "by DFT": 10}, "in_ωB97X-D3(BJ)": {"parts": [{"part": "Hf", "count": 1, "Hirshfeld_charge_e": 0.83, "Hirshfeld_spin": 0.0}, {"part": "F", "count": 1, "distances_Å": {"Hf–F": 1.855}, "Hirshfeld_spin": 0.0}, {"part": "NH3", "count": 1, "distances_Å": {"Hf–N": 2.304}, "Hirshfeld_charge_e": 0.39, "Hirshfeld_spin": 0.0}], "angles_degrees": {"F–Hf–N": [145]}, "zero_point_energy_eV": 1.081, "harmonic_wavenumbers_cm⁻¹": "76 89 369 553 573 708 1347 1638 1649 3417 3500 3521", "atoms_Å": "Hf 0.000 0.000 0.000; F -1.069 -1.070 1.073; N 0.509 0.586 -2.169; H -0.059 0.096 -2.864; H 1.483 0.384 -2.413; H 0.370 1.584 -2.350"}}, {"species": "HfF(NH3)⁻", "spin": "triplet", "⟨S²⟩_in_ωB97M-V": 2.01, "spins_relaxed": ["singlet", "triplet", "quintet"], "electronic_energies_of_other_low_spins_over_this_one_eV": {"singlet": {"ωB97M-V": 0.02, "PBE0-D3(BJ)": 0.03, "r²SCAN-D4": 0.01, "B2GP-PLYP-D3(BJ)": 0.03, "note": "This is a mixture of spins (⟨S²⟩ is 1.00 in ωB97M-V), so the pure singlet's gap may differ much. It's probably about twice as large."}}, "starts_relaxed": {"by the learned potential": 54, "by DFT": 13}, "in_ωB97X-D3(BJ)": {"parts": [{"part": "Hf", "count": 1, "Hirshfeld_charge_e": -0.2, "Hirshfeld_spin": 1.23}, {"part": "F", "count": 1, "distances_Å": {"Hf–F": 1.939}, "Hirshfeld_charge_e": -0.34, "Hirshfeld_spin": 0.01}, {"part": "NH3", "count": 1, "distances_Å": {"Hf–N": 2.343}, "Hirshfeld_charge_e": -0.46, "Hirshfeld_spin": 0.76}], "angles_degrees": {"F–Hf–N": [174]}, "zero_point_energy_eV": 0.999, "harmonic_wavenumbers_cm⁻¹": "20i 42 339 424 433 582 1266 1550 1556 3279 3322 3329", "atoms_Å": "Hf 0.000 0.000 0.000; F -0.712 -0.853 1.589; N 0.800 0.819 -2.044; H 0.209 0.592 -2.855; H 1.733 0.470 -2.304; H 0.893 1.843 -2.075"}}], "notes_on_the_results": {"doubts": ["In ωB97M-V, HfF(NH3)⁺ is a mixture of spins (⟨S²⟩ is 0.32, against 0.00 for a pure singlet), and no energy is corrected for that.", "The singlet of HfF(NH3)⁻ lies too close to its triplet to be sure of its spin.", "In the reference determinant of CCSD(T), Hf(NH3)⁺ is a mixture of spins (⟨S²⟩ is 1.07, against 0.75 for a pure doublet), which makes CCSD(T) and B2GP-PLYP-D3(BJ) less sure.", "In ωB97M-V, HfF⁺ is a mixture of spins (⟨S²⟩ is 0.38, against 0.00 for a pure singlet), and no energy is corrected for that.", "In ωB97M-V, HfF(NH3)⁺ at the neutral's structure is a mixture of spins (⟨S²⟩ is 0.34, against 0.00 for a pure singlet), and no energy is corrected for that.", "HfF(NH3)⁻ holds its electron so weakly that more diffuse functions might bind it markedly more."]}, "run_times": ["search over shapes, conformers and spins, with the learned potential OrbMol-v2, 2 runs (5 to 6 atoms): 33 to 39 s each on 4 vCPUs (AMD EPYC).", "ωB97X-D3(BJ) relaxations of a neutral species, with its vibrations, and its single points in four functionals and with spin–orbit coupling, and its ions at that structure, its Hartree–Fock orbitals and its dipole in small fields, in PySCF, 5 runs (1 to 6 atoms): 14 to 1,141 s each on 4 vCPUs (AMD EPYC).", "CCSD(T) in a quadruple-zeta basis, in PySCF, 6 runs (6 atoms): 162 to 427 s each on 8 vCPUs (AMD EPYC, Intel Xeon).", "search over the ions' shapes, conformers and spins, with the learned potential OrbMol-v2, 3 runs (4 to 6 atoms): 15 to 40 s each on 4 vCPUs (AMD EPYC).", "ωB97X-D3(BJ) relaxations of a cation, with its vibrations, and its single points in four functionals and with spin–orbit coupling, in PySCF, 5 runs (1 to 6 atoms): 10 to 699 s each on 4 vCPUs (AMD EPYC).", "ωB97X-D3(BJ) relaxations of an anion, with its vibrations, and its single points in four functionals and with spin–orbit coupling, in PySCF, 3 runs (1 to 6 atoms): 13 to 1,194 s each on 4 vCPUs (AMD EPYC).", "CCSD(T) in a quadruple-zeta basis, in PySCF, 10 runs (1 to 5 atoms): 7 to 228 s each on 4 vCPUs (AMD EPYC).", "ωB97X-D3(BJ) relaxations of an anion, in PySCF, 2 runs (4 to 5 atoms): 21 to 538 s each on 4 vCPUs (AMD EPYC).", "a repeat of two charges' ωB97M-V single points, for the orbital between them, in PySCF (6 atoms): 39 s on 4 vCPUs (AMD EPYC)."]}